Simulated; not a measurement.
{"formula": "Mg2Cd2Te3Se", "space_group": "C2", "property": "lattice thermal conductivity", "of": {"temperature_K": 300}, "method": {"name": "the phonons' Boltzmann equation with three-phonon, four-phonon and isotope scattering, and wave-like tunnelling between branches, on forces from r²SCAN+rVV10", "program": "The DFT code, phono3py 4.13 and FourPhonon 1.3, with our own scripts for the force constants", "known_error": "In our test of r²SCAN near 300 K on 44 crystals that are bonded in three dimensions, it lay typically 13% above single crystals' measured values and 50% above polycrystals', and one in ten was off by a factor of 2."}, "notes": ["Mg and Cd are ordered here on sites with like surroundings, over which a real sample may mix them at random. The conductivity is the ordered model's. Scattering by disorder is left out, so the disordered alloy's may be several times lower, above all where it mixes unlike masses.", "The conductivity is a mean over directions, for the perfect lattice as it is at 0 K, whether or not that survives to this temperature.", "The force constants were fitted to the forces in 178 randomly displaced supercells, with Born charges found by perturbation theory with r²SCAN.", "The strongest bonds set the cubic forces' share, which says little of a loosely held atom.", "The carriers' medians are weighted by the heat that each mode carries, and that of the free path needn't be the product of the other two. These medians follow whichever modes still carry the heat, so more scattering can raise them.", "Branches are counted from the lowest at each wavevector.", "The phonons' mesh has 1,210 wavevectors, and a listed mode's share of the heat is that of all its equivalent wavevectors together. The modes nearest Γ also stand for the longer waves that the mesh misses, so their shares, and those of the lowest frequencies, depend on the mesh. The four-phonon rates are sampled at random, so the lifetime and share of a mode that is scattered mostly that way can be far off.", "Tunnelling between branches is in the conductivity, and is left out of the shares of the heat and of the medians.", "The grains' walls are taken to scatter every phonon. The values by axis within one grain have the bulk crystal's tunnelling.", "An element's sites are numbered in the order in which the structure lists them.", "Wavevectors q are in the reciprocal axes of the conventional cell.", "The values leave out spin–orbit coupling.", "The remaining notes are on the crystal's structure and ground state.", "The gap in r²SCAN+rVV10 is typically 20 to 30% too narrow, by our tests.", "With spin–orbit coupling a gap in r²SCAN+rVV10 is usually too narrow, so it needn't be nearer the real one than the gap without."], "values": {"conductivity_W_per_m_K": 4.1, "conductivity_by_axis_W_per_m_K": {"a": 3.9, "b": 4.2, "c": 3.9}, "principal_conductivities_W_per_m_K": [3.8, 4.2, 4.2], "isotopically_pure_conductivity_W_per_m_K": 4.1, "conductivity_in_100_nm_grains_W_per_m_K": 1.9, "conductivity_by_axis_within_one_100_nm_grain_W_per_m_K": {"a": 1.9, "b": 1.9, "c": 2.0}, "frequency_below_which_heat_is_carried_in_100_nm_grains_cm-1": {"50%": 33, "90%": 85}, "percent_of_heat_by_the_lowest_three_branches_in_100_nm_grains": 63, "lattice_thermal_diffusivity_mm2_per_s": 3.3, "isochoric_heat_capacity_MJ_per_m3_K": 1.23, "heat_carriers": {"median_free_path_nm": 130, "median_speed_km_per_s": 1.8, "median_lifetime_ps": 67, "percent_of_heat_capacity_that_carries_half_the_heat": 0.58}, "frequency_below_which_heat_is_carried_cm-1": {"50%": 24, "90%": 59}, "percent_of_heat_by_frequency_cm-1": {"0 to 10": 10, "10 to 20": 31, "20 to 30": 25, "30 to 40": 15, "40 to 50": 5, "50 to 60": 4, "60 to 70": 3, "70 to 80": 1, "80 to 90": 2, "over 90": 4}, "percent_of_heat_by_branch": {"1": 28, "2": 32, "3": 21, "4": 2, "5": 3, "6": 3, "7 to 24": 11}, "modes_that_carry_the_most_heat": [{"branch": 3, "at": "q = (0, 1/11, 0)", "equivalent_wavevectors": 2, "frequency_cm-1": 16, "speed_km_per_s": 3.3, "lifetime_ps": 210, "percent_of_heat": 2.8}, {"branch": 2, "at": "q = (0, 1/11, 0)", "equivalent_wavevectors": 2, "frequency_cm-1": 9, "speed_km_per_s": 1.9, "lifetime_ps": 560, "percent_of_heat": 2.4}, {"branch": 3, "at": "q = (0, 1/11, 1/11)", "equivalent_wavevectors": 4, "frequency_cm-1": 27, "speed_km_per_s": 3.7, "lifetime_ps": 83, "percent_of_heat": 2.3}, {"branch": 3, "at": "q = (0, 0, 1/11)", "equivalent_wavevectors": 2, "frequency_cm-1": 19, "speed_km_per_s": 3.4, "lifetime_ps": 160, "percent_of_heat": 2.3}, {"branch": 2, "at": "q = (1/5, 0, 0)", "equivalent_wavevectors": 2, "frequency_cm-1": 11, "speed_km_per_s": 1.9, "lifetime_ps": 490, "percent_of_heat": 2.2}, {"branch": 2, "at": "q = (0, 1/11, 1/11)", "equivalent_wavevectors": 4, "frequency_cm-1": 13, "speed_km_per_s": 2.3, "lifetime_ps": 190, "percent_of_heat": 2.2}, {"branch": 2, "at": "q = (1/5, 1/11, −1/11)", "equivalent_wavevectors": 4, "frequency_cm-1": 12, "speed_km_per_s": 2.2, "lifetime_ps": 210, "percent_of_heat": 2.1}, {"branch": 1, "at": "q = (0, 1/11, 0)", "equivalent_wavevectors": 2, "frequency_cm-1": 8, "speed_km_per_s": 1.8, "lifetime_ps": 520, "percent_of_heat": 2.0}], "heat_capacity_weighted_anharmonic_linewidth_percent_of_frequency": 1.5, "cubic_forces_at_classical_thermal_displacements_percent_of_harmonic": 23, "four_phonon_percent_of_heat_carrying_phonons_scattering": 19, "tunnelling_percent_of_conductivity": 1}, "structure": {"cell": {"a": 14.217, "b": 6.359, "c": 6.354, "beta": 116.51}, "sites": [["Mg", "4c", 0.1182, 0, 0.3837], ["Cd", "4c", 0.1219, 0.5252, 0.8632], ["Te", "2a", 0, 0.2572, 0], ["Te", "4c", 0.2498, 0.2652, 0.7406], ["Se", "2b", 0, 0.77, 0.5]], "relaxed_in": "r²SCAN+rVV10", "starting_structure": "a calculated one from the Open Quantum Materials Database"}, "ground_state": {"method": "r²SCAN+rVV10", "program": "dft", "energy_above_hull_meV_per_atom": 42, "magnetic_order": "none"}, "notes_on_the_results": {"notes": ["The direction of the lowest principal value lies 31° from c.", "The conductivity would be 26% higher without four-phonon scattering, and 1% lower in the relaxation-time approximation.", "Our own correction for the longest sound waves, which phono3py's mesh samples poorly, gives 14% of the conductivity.", "Tunnelling isn't calculated again for the mean values without four-phonon scattering, with one isotope of each element and in grains, but is held at 0.06 W/(m K).", "By the fitted force constants, the lowest optical mode at Γ is 43 cm⁻¹, with 52% of its kinetic energy on Cd and 38% on Te (23% on Te2 and 15% on Te1); and the lowest mode of the waves that double the cell, at q = (1/2, 1/2, 1/2), is 30 cm⁻¹, with 50% of its kinetic energy on Te (36% on Te2 and 15% on Te1) and 46% on Cd. Under 40 cm⁻¹ the fit can be off by tens of cm⁻¹, and can hide a weak instability.", "A separate calculation of its harmonic spectrum, by frozen waves, found no imaginary mode at its own wavevectors."]}, "run_times": {"this_property": ["Drawing of randomly displaced supercells: 1 s on 4 vCPUs (AMD EPYC).", "r²SCAN+rVV10 single point, 162 runs: from 11 s (24 atoms, 12 k-points) to 78 s (40 atoms, 9 k-points) on 16 vCPUs, summing to 54 min.", "r²SCAN+rVV10 single point, 20 runs (24 atoms, 9 k-points): 28 to 34 s each on 4 vCPUs (AMD EPYC), summing to 10 min.", "r²SCAN DFPT permittivity and Born charges with their ground state (8 atoms, 60 k-points, 7×7×7 k-mesh for the density and further k-points of its own for the field's response): 2.3 min on 16 vCPUs (AMD EPYC).", "phono3py and FourPhonon, phonon Boltzmann transport with three-phonon scattering and randomly sampled four-phonon processes, after a fit of force constants to given forces (8 atoms, 1,210 three-phonon q-points): 5.4 min on 16 vCPUs (AMD EPYC).", "Together these used 17 vCPU-hours."]}}